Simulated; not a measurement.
{"formula": "CsGdS4", "space_group": "P4/nbm", "property": "orbital make-up of the electronic states", "method": {"name": "r²SCAN+rVV10, with Löwdin's projections of the states", "program": "our DFT code", "known_error": "In our tests on 61 crystals, our DFT code and VASP agreed within 0.05 eV on a centre and 1 point on a share nine times in ten, but another choice of orbitals often changes a share by 10 to 60% of itself, and typically moves a centre by 0.1 eV, or by 0.3 for an early metal's d and 0.7 for a metal's p."}, "notes": ["Our DFT code projects the states on free atoms' orbitals, made orthogonal by Löwdin's method, and our own script averages over energy, so counts and shares are approximate.", "A shell's centre is the mean energy of the middle 80% of its filled states, over all its element's atoms, and its marks are the means around their 10% and 90% points. Its count includes its share of the bonds, so a formally empty shell has one too.", "r²SCAN puts Gd's filled 4f states about 3 eV too high, and its empty ones too low.", "Energies are from the valence-band top, and states are counted down to −12 eV, or −17 for Cs 5p, Gd 5d and S 3p. A shell may have gaps between its marks, so its centre is a mean and needn't be a level. Weight in a distant band can pull a mark far out, and the centre too.", "The shares of the highest filled and the lowest empty state are means over any states that are degenerate with them. Those within 0.3 eV can differ, since a flatter band nearby can outweigh that state.", "The rest of the states lies in shells that aren't named, such as most elements' outer s, or in no orbital, as between the atoms. Most metals' empty p shells aren't projected on, so their neighbours' counts and shares take in part of that weight.", "The empty d shell of Cs isn't projected on, so the other atoms' shares take in part of that weight.", "The d shell of Gd is wide enough to take in part of the neighbours' states, so its weight in the filled states can be too high.", "These states are calculated without spin–orbit coupling, which would split Cs 5p and Gd 4f.", "The remaining notes are on the crystal's structure and ground state.", "The gap in r²SCAN+rVV10 is typically 20 to 30% too narrow, by our tests.", "r²SCAN+rVV10 can choose the wrong magnetic order, or give one to a crystal that really has none."], "values": {"filled_shells": {"Cs 5p": {"electrons_per_atom": 6.0, "centre_eV": -8.89, "lower_mark_eV": -9.3, "upper_mark_eV": -8.5}, "Gd 5d": {"electrons_per_atom": 1.9, "centre_eV": null, "lower_mark_eV": null, "upper_mark_eV": -1.2}, "Gd 4f": {"electrons_per_atom": 7.1, "centre_eV": -4.92, "lower_mark_eV": -5.0, "upper_mark_eV": -4.8}, "S 3p": {"electrons_per_atom": 4.5, "centre_eV": -3.32, "lower_mark_eV": -6.6, "upper_mark_eV": -1.1}}, "shares_within_0.3_eV_of_the_valence_band_top_percent": {"S 3p": 86, "Gd 5d": 7, "Gd 4f": 6, "the rest": 1}, "shares_within_0.3_eV_of_the_conduction_band_bottom_percent": {"S 3p": 41, "Gd 5d": 26, "Gd 4f": 15, "the rest": 18}, "shares_of_the_highest_filled_state_percent": {"S 3p": 87, "Gd 4f": 7, "Gd 5d": 5, "the rest": 1}, "shares_of_the_lowest_empty_state_percent": {"S 3p": 40, "Gd 5d": 30, "Gd 4f": 8, "the rest": 22}}, "structure": {"origin_choice": 2, "cell": {"a": 5.98, "c": 8.596}, "sites": [["Cs", "2a", 0.25, 0.25, 0], ["Gd", "2b", 0.25, 0.25, 0.5], ["S", "8m", 0.1256, 0.8744, 0.3103]], "relaxed_in": "r²SCAN+rVV10", "starting_structure": "a calculated one, made by putting other elements into a structure from the Materials Project or the Crystallography Open Database and relaxing it with the learned potential PET-OMat"}, "ground_state": {"method": "r²SCAN+rVV10", "program": "our DFT code", "energy_above_hull_meV_per_atom": 6, "magnetic_order": "antiferromagnetic"}, "notes_on_the_results": {"notes": ["Part of Gd 5d lies far down, among the s bands, which pull its lower mark down to −12.8 eV, and can pull its centre too, which comes out at −4.13 eV, so neither is given as a value.", "The highest energy at which Cs 5p holds most of the states is −8.55 eV, and the next band begins 2.50 eV above that."]}, "run_times": {"this_property": ["Our DFT code, r²SCAN+rVV10 single point with density of states (12 atoms, 75 k-points, 700-point k-mesh for the density of states, spin-polarised): 2.0 min on 16 vCPUs (Intel Xeon)."]}}